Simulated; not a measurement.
{"formula": "AgAs2O6", "space_group": "C2/m", "property": "band gap", "method": {"name": "HSE06, without phonons or spin–orbit coupling", "program": "dft", "known_error": "We have no test on such magnets, and in our tests on 44 magnetic insulators of 3d metals HSE06 missed the measured gap by 0.7 eV on average."}, "notes": ["Whether the gap is direct is judged in the zone of the magnetic cell, which is twice as large as the crystal's primitive cell and folds its bands.", "The remaining notes are on the crystal's structure and ground state.", "r²SCAN can choose the wrong magnetic order, or give one to a crystal that really has none."], "caution": "The crystal's structure or ground state is in some doubt; see the notes after the results.", "structure": {"cell": {"a": 4.834, "b": 8.463, "c": 4.86, "beta": 95.47}, "sites": [["Ag", "2a", 0, 0, 0], ["As", "4h", 0, 0.3299, 0.5], ["O", "4i", 0.3567, 0, 0.2917], ["O", "8j", 0.2088, 0.1877, 0.7113]], "relaxed_in": "r²SCAN", "starting_structure": "a calculated one, made by putting other elements into a structure from the Materials Project or the Crystallography Open Database and relaxing it with the learned potential PET-OMat"}, "values": {"band_gap_eV": 1.56, "gap_type": "indirect", "least_direct_gap_eV": 1.93, "sizes_of_the_largest_moments_within_atomic_spheres_μB": {"Ag": 0.56}}, "ground_state": {"method": "r²SCAN", "program": "dft", "energy_above_hull_meV_per_atom": 7, "band_gap_eV": 0.19, "magnetic_order": "antiferromagnetic", "kind_of_order_is_decided_in_this_method": false}, "notes_on_the_results": {"notes": ["The remaining notes are on the crystal's structure and ground state.", "The crystal's relaxation began in space group P-31m with 9 atoms in the primitive cell, and didn't keep that symmetry.", "The crystal lies 7 meV per atom above another structure of this formula, one from our own calculations in space group C2/c.", "The magnetic order is undecided, since the states that were compared may fill their orbitals differently.", "Against the structure on which the magnetic orders were first compared, the lowest one's relaxation strains the crystal by up to 5.0% and shifts atoms by up to 0.10 Å."]}, "run_times": {"this_property": ["HSE06 single point with band energies, 2 runs (18 atoms, 36 k-points, spin-polarised): 42 s (bands at 5 k-points) and 50 s (bands at 9 k-points) on 16 vCPUs (AMD EPYC)."]}}